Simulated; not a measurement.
{"formula": "RbRuCl6", "space_group": "R-3m", "property": "refractive index and optical absorption", "method": {"name": "r²SCAN+rVV10 by independent particles, moved to HSE06's gap, without excitons, local fields, phonons or spin–orbit coupling", "program": "dft", "known_error": "We have no test on magnets, and in our tests on 54 other crystals with direct gaps over 1.2 eV, it missed the refractive index measured below the gap by 3% on average."}, "notes": ["The onsets share the error of HSE06's gap. In our one test on a magnet of a 4d or 5d metal HSE06's gap was about 2 eV wider than the measured one, and in 44 magnetic insulators of 3d metals it missed by 0.7 eV on average.", "The remaining notes are on the crystal's structure and ground state.", "Without a U, the gap in r²SCAN+rVV10 of a compound with moments on an open d shell can be several times too narrow.", "r²SCAN+rVV10 can choose the wrong magnetic order, or give one to a crystal that really has none."], "caution": "Some of these results are doubtful; see the notes after them.", "structure": {"cell": {"a": 9.354, "c": 8.361}, "sites": [["Rb", "3a", 0, 0, 0], ["Ru", "3b", 0, 0, 0.5], ["Cl", "18h", 0.1158, 0.8842, 0.6598]], "relaxed_in": "r²SCAN+rVV10", "starting_structure": "a calculated one, made by putting other elements into a structure from the Materials Project or the Crystallography Open Database and relaxing it with the learned potential PET-OMat"}, "values": {"refractive_index_at_long_wavelengths": 2.35, "electronic_permittivity": 5.5, "refractive_index_at_589_nm": 3.72, "refractive_index_at_589_nm_by_polarisation": {"across c": 3.82, "along c": 3.56}, "birefringence_at_long_wavelengths": 0.052, "birefringence_at_589_nm": 0.26, "abbe_number": null, "onset_of_direct_absorption_at_1_per_μm_eV": 1.77, "onset_above_band_gap_eV": 0.2, "onset_of_direct_absorption_at_10_per_μm_eV": 2.04, "direct_absorption_at_589_nm_per_μm": 28, "efficiency_of_an_ideal_solar_cell_0.5_μm_thick_by_direct_absorption_percent": 24.0}, "ground_state": {"method": "r²SCAN+rVV10", "program": "dft", "energy_above_hull_meV_per_atom": 25, "magnetic_order": "antiferromagnetic"}, "notes_on_the_results": {"notes": ["Every transition is moved up by 0.82 eV, which makes the least direct gap 1.62 eV, as in HSE06. The band gap in HSE06 is 1.57 eV, and without phonons nothing is absorbed between the two.", "The transition across r²SCAN+rVV10's least direct gap is forbidden or nearly so: its Kane energy 2|p|²/m is under 0.01 eV. The first transition at that point whose mean Kane energy is 1 eV or more lies 0.67 eV higher.", "The polarisations' onsets lie close together: their spread, from where one reaches 1 per μm to where all do, is 0.07 eV.", "Up to 9 eV, the mean ε₂, smoothed by 0.1 eV, has peaks of 8.9 at 2.2 eV, 4.2 at 4.2 eV and 4.0 at 6.4 eV.", "Light of 589 nm lies above the direct gap, so the index there is the real part of a complex one, which we haven't tested and which can change fast with the wavelength. The mean index doesn't rise from 656 nm to 486, where it is 3.09 and 1.94, so it has no Abbe number.", "Sunlight (AM1.5G) offers 26.7 mA/cm² above the band gap of 1.57 eV, of which a film 500 nm thick on a mirror, with no reflection at its front, absorbs 20.7 by direct transitions. With only the radiative loss of a perfect absorber with that gap, a film's efficiency would be 24.0%. That is as uncertain as the absorption near the edge.", "The shift exceeds the gap that it corrects, so the strength of the absorption near the edge is uncertain. Where that absorption is strong, the index is uncertain too, even at long wavelengths. In a magnet one shift for all transitions is crude, and those within an ion's own shell, which colour many such crystals, are missing.", "The remaining notes are on the crystal's structure and ground state.", "The crystal lies 25 meV per atom above another structure of this formula, one from our own calculations in space group C2/c.", "The ground state leaves out spin–orbit coupling, which is strong on Ru, and can change or remove the moments, and with them the order and any gap."]}, "run_times": {"this_property": ["HSE06 single point with band energies (16 atoms, 3×3×3 k-mesh, bands at 3 k-points, spin-polarised): 53 s on 16 vCPUs (AMD EPYC).", "r²SCAN+rVV10 single point with independent-particle optics (16 atoms, 108 k-points, 153 bands, k·p interpolation between the k-points, spin-polarised): 39 s on 16 vCPUs (AMD EPYC).", "r²SCAN+rVV10 single point with independent-particle optics (16 atoms, 108 k-points, 1 k-point for the optics, 35 empty bands, spin-polarised): 26 s on 16 vCPUs (AMD EPYC).", "Together these used 31 vCPU-minutes."]}}